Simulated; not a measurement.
{"formula": "Sr2CaPt7B2", "space_group": "R-3m", "property": "electric field gradients and quadrupole couplings", "method": {"name": "r²SCAN", "program": "dft", "known_error": "These runs use's own PAW data, which differ from the ground state's."}, "notes": ["The gradients are for atoms at rest. Vzz is the tensor's principal value of largest size. A coupling is the size of eQVzz/h, for the isotope's tabulated quadrupole moment Q (Stone, IAEA, INDC(NDS)-0833, 2021). A site's number counts its element's sites in the structure's order.", "Spin–orbit coupling is left out, which can move the gradients at and beside Pt. In our tests it moved some heavy elements' by next to nothing, and Bi's in Bi₂Se₃ by over half."], "caution": "Some of these results are doubtful; see the notes after them.", "structure": {"cell": {"a": 5.548, "c": 23.117}, "sites": [["Sr", "6c", 0, 0, 0.143], ["Ca", "3a", 0, 0, 0], ["Pt", "3b", 0, 0, 0.5], ["Pt", "18h", 0.1649, 0.8351, 0.3974], ["B", "6c", 0, 0, 0.3309]], "relaxed_in": "r²SCAN", "starting_structure": "a calculated one from the Open Quantum Materials Database"}, "values": {"sites": {"Sr": {"Vzz_1e21_V_per_m2": -0.84, "asymmetry": 0.0, "isotope": "87Sr", "quadrupole_coupling_size_MHz": 6.16, "highest_NQR_line_MHz": 1.03}, "Ca": {"Vzz_1e21_V_per_m2": 3.58, "asymmetry": 0.0, "isotope": "43Ca", "quadrupole_coupling_size_MHz": 3.54, "highest_NQR_line_MHz": 0.758}, "Pt1": {"Vzz_1e21_V_per_m2": -25.8, "asymmetry": 0.0, "Vzz_axis": "along c"}, "Pt2": {"Vzz_1e21_V_per_m2": -19.8, "asymmetry": 0.54, "Vzz_axis": "at 29° to its shortest bond (to B)"}, "B": {"Vzz_1e21_V_per_m2": -0.21, "asymmetry": 0.0, "isotope": "11B", "quadrupole_coupling_size_MHz": 0.208, "highest_NQR_line_MHz": 0.104}}}, "ground_state": {"method": "r²SCAN", "program": "dft", "energy_above_hull_meV_per_atom": 0, "magnetic_order": "none"}, "notes_on_the_results": {"notes": ["By Löwdin's projections in the DFT code, Pt1's d orbitals hold 9.08 electrons, and dxy + dx²−y² − (dxz + dyz)/2 − dz² is +0.14, with z along the axis of Vzz; Pt2's d orbitals hold 8.91 electrons, and dxy + dx²−y² − (dxz + dyz)/2 − dz² is +0.18, with z along the axis of Vzz. These counts move charge from anions to cations, so they compare only between sites with like neighbours, and to about 0.03 electron. A positive imbalance makes Vzz more positive, but uneven p orbitals, which aren't counted, often outweigh it.", "The gradient at Pt1 and Pt2 is what is left of large parts that cancel.", "At Sr, Ca and B, a coarser mesh of k-points may change the gradient by up to a quarter, or by 0.04 × 10²¹ V/m² where it is small.", "We haven't compared a gradient at Pt1 and Pt2 with measurement, so the known error doesn't cover it."]}, "run_times": {"this_property": ["r²SCAN single point with electric field gradients (12 atoms, 1,323 k-points): 88 s on 4 vCPUs (Intel Xeon).", "r²SCAN single point with electric field gradients on a coarser k-mesh as a check (12 atoms, 500 k-points): 45 s on 4 vCPUs (Intel Xeon).", "r²SCAN single point (12 atoms, 500 k-points): 28 s on 4 vCPUs (AMD EPYC).", "Together these used 11 vCPU-minutes."]}}